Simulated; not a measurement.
{"formula": "Ta2O5", "space_group": "C2/c", "property": "point defect", "of": {"defect": "Au on Ta's site"}, "method": {"name": "DD-RSH-CAM supercell at one k-point, with the atoms relaxed from where r²SCAN left them after a search in PBEsol, and corrected for its size, with r²SCAN's changes of energy in a larger supercell of 168 atoms", "program": "VASP 6.6.1, with our DFT code for the band gap and the permittivities, and pydefect 0.10.1 for the correction", "known_error": "Only four levels of V to Ni in semiconductors were checked, which were 0.5 eV from measured ones on average and up to 1.2; those tests had no larger supercell, no relaxation in the hybrid and no 4d or 5d guest. This method failed a later check on impurities of many sorts, though it would have passed without the cases in Ge. It missed 6 of 24 measured levels, and we allowed at most a fifth. With each missed one put at a band edge, it was off by 19% of the gap on average, and a guess of mid-gap by 28%. That leaves out 82 more, which it hadn't settled or hadn't been run for. Of the 17 in hosts other than Ge it missed 3, and was off by 14%, against that guess's 25%."}, "notes": ["Charges from +4 to −4 were calculated, in a supercell of 70 atoms whose images lie 9.7 Å apart. There, at one mean-value k-point, away from Γ, VASP relaxed 97 defect structures with PBEsol, and then, with r²SCAN, the best at each charge that the defect held. A relaxation stops, often at its first step in the second functional, once it is predicted to gain under 4 meV more in the first or 8 meV in the second, and that gain is counted. One that runs out of steps may have up to 50 meV left. The size correction (after Kumagai and Oba) uses a static permittivity of 20 to 47 by axis.", "Where Au has a partly filled d or f shell, its levels are less sure, since its starting structures and spins come from semilocal functionals, and a hybrid too can misplace such a shell.", "Each charge's spin was chosen at a k-point that splits degenerate levels, and in PBEsol unless another came close there, so a higher one may be the true one. Only the nearest neighbours are listed, so longer bonds may be left out.", "Spin–orbit coupling is left out, though it is strong in the 5d shell of Au, so any level or spin that involves that shell is less sure.", "The remaining notes are on the crystal's structure and ground state.", "In a wide-gap oxide of Ti, V, Nb, Ta, Mo or W, the gap in r²SCAN is typically 0 to 15% below the measured edge of absorption, by our tests."], "caution": "Some of these results are doubtful; see the notes after them.", "values": {"host_band_gap_eV": 5.71, "stable_charges": null, "transition_levels": [{"charges": "+3/+1", "above_valence_band_eV": null, "below_conduction_band_eV": null}, {"charges": "+1/0", "above_valence_band_eV": 1.97, "below_conduction_band_eV": 3.74}, {"charges": "0/-1", "above_valence_band_eV": 2.34, "below_conduction_band_eV": 3.36}, {"charges": "-1/-2", "above_valence_band_eV": 2.42, "below_conduction_band_eV": 3.29}, {"charges": "-2/-3", "above_valence_band_eV": 3.44, "below_conduction_band_eV": 2.26}, {"charges": "-3/-4", "above_valence_band_eV": 3.98, "below_conduction_band_eV": 1.73}], "capture_of_a_carrier": {"charge_before": -1, "captures": "electron", "zero_phonon_line_eV": 3.29, "relaxation_energy_eV": 1.24, "mean_phonon_energy_meV": 77, "huang_rhys_factor": 16.2, "classical_barrier_to_nonradiative_capture_eV": 0.85, "emission_peak_if_radiative_eV": 2.05, "emission_width_at_300_K_eV": 0.77}}, "structure": {"cell": {"a": 12.82, "b": 4.867, "c": 5.534, "beta": 103.83}, "sites": [["Ta", "8f", 0.1403, 0.2463, 0.2653], ["O", "4e", 0, 0.1032, 0.25], ["O", "8f", 0.1103, 0.4452, 0.975], ["O", "8f", 0.2049, 0.0707, 0.6276]], "relaxed_in": "r²SCAN", "starting_structure": "a calculated one from the Open Quantum Materials Database"}, "ground_state": {"method": "r²SCAN", "program": "our DFT code", "energy_above_hull_meV_per_atom": 0, "magnetic_order": "none"}, "notes_on_the_results": {"notes": ["VASP then relaxed the perfect cell and eight of the defect's structures in DD-RSH-CAM, on the same lattice. The perfect cell's atoms moved by up to 0.07 Å, which gained 0.40 eV, and the defect's structures were given the same moves beforehand. The valence-band top is the perfect cell's highest level, moved by r²SCAN's step from its k-point to the true top. The gap of 5.71 eV is DD-RSH-CAM's by our DFT code on r²SCAN's structure, plus the 0.03 eV by which relaxing widened it at the cell's k-point. These values leave out spin–orbit coupling, which narrows the ground state's gap by 0.04 eV. DD-RSH-CAM's share of exact exchange falls from 100% at short range to 20% at long range, which is the inverse of the crystal's electronic permittivity, and is half way between at 0.3 Å. Where a band edge is made of d levels whose shell isn't full, DD-RSH-CAM's gap can be far too wide: by 1 to 3 eV in the monoxides from MnO to NiO (Liu et al., 2020, J. Phys.: Condens. Matter 32, 015502). In our tests it is 0.7 eV too wide in TiO₂, whose shell is empty, and in LiCoO₂, whose cobalt has no moment, it is 6.5 eV where HSE06 gives 4.2.", "The study in r²SCAN has these doubts. The closed shell at a charge of +2 came out unstable beside a stable open one, from whose structure it wasn't started. So a lower form or spin of it may have been missed, and its energy and levels aren't settled. The hybrid started only from its structures, so a level beside a charge of +2 isn't settled here either.", "With r²SCAN, VASP also relaxed the states that are stable or nearly so in a larger supercell, of 168 atoms whose images lie 12.8 Å apart, and corrected them likewise. That changed their energies by +0.39 eV at +3, +0.17 eV at +2, +0.06 eV at +1, +0.01 eV at 0, +0.02 eV at −1, +0.07 eV at −2, +0.16 eV at −3 and +0.20 eV at −4. DD-RSH-CAM wasn't run in that cell, and its energies at those charges are given the same changes. A still larger cell might move a level by up to as much again, either way.", "As the Fermi level rises through the gap, the defect's charge seems to go from +3 to +1, then 0, then −1, then −2, then −3, then −4. (+3/+1) isn't settled, and came out 1.41 eV above the valence-band top and 4.30 eV below the conduction-band bottom. It takes more than one electron at once (negative U), and there the charge +2 lies 0.29 eV higher. (+1/0) lies 1.97 eV above the valence-band top and 3.74 eV below the conduction-band bottom. (0/−1) lies 2.34 eV above the valence-band top and 3.36 eV below the conduction-band bottom. (−1/−2) lies 2.42 eV above the valence-band top and 3.29 eV below the conduction-band bottom. (−2/−3) lies 3.44 eV above the valence-band top and 2.26 eV below the conduction-band bottom. (−3/−4) lies 3.98 eV above the valence-band top and 1.73 eV below the conduction-band bottom.", "Counting from the valence-band top, the study from r²SCAN's energies, in HSE06's gap of 4.7 eV, has (+3/+1) at 0.38 eV; (+1/0) at 0.98 eV; (0/−1) at 2.14 eV; (−1/−2) at 2.29 eV; (−2/−3) at 3.18 eV; (−3/−4) at 3.29 eV. That puts (+3/+1) 4.31 eV, (+1/0) 3.71 eV, (0/−1) 2.55 eV, (−1/−2) 2.40 eV, (−2/−3) 1.51 eV and (−3/−4) 1.41 eV below HSE06's conduction-band bottom. Not all of that study's levels are settled.", "At a charge of −2, it has 4 O at 1.95 to 2.03 Å, where Ta had 6 O at 1.82 to 2.15 Å (of which 2 O are now 2.43 to 2.48 Å away). At a charge of −3, with one unpaired electron and 60% of the atoms' spin on one Au, it has 6 O at 2.07 to 2.52 Å, where Ta had 6 O at 1.82 to 2.15 Å. At a charge of −1, with one unpaired electron and 84% of the atoms' spin on one Au and two O, it has 6 O at 1.95 to 2.22 Å, where Ta had 6 O at 1.82 to 2.15 Å. At a charge of −4, it has 3 O at 2.03 to 2.39 Å, where Ta had 6 O at 1.82 to 2.15 Å (of which 3 O are now 2.57 to 3.26 Å away), and lies 1.0 Å off the site, and one O atom has moved 1.1 Å away from the defect's site. At a charge of 0, it has 6 O at 1.93 to 2.02 Å, where Ta had 6 O at 1.82 to 2.15 Å.", "At a charge of +2 it can rearrange, but the best such structure that was found misses being stable by 0.29 eV where it comes nearest: it has 6 O at 1.93 to 2.01 Å, where Ta had 6 O at 1.82 to 2.15 Å, and lies 0.3 Å off the site, and one O atom has moved 1.1 Å off its site, and two O have formed a bond of 1.38 Å.", "The defect's own relaxation in DD-RSH-CAM gained 0.96 eV at +3, 0.10 eV at +2, 0.06 eV at +1, 0.02 eV at 0, 0.02 eV at −1, 0.03 eV at −2, 0.05 eV at −3 and 0.10 eV at −4.", "At a charge of −1 the defect can capture an electron from the conduction-band bottom, which frees 3.29 eV. The atoms then move, by 2.4 amu^½ Å in mass-weighted distance, and give 1.24 eV to phonons, so the emission peaks at 2.05 eV. Of that relaxation, 0.34 eV is the correction for the cell's size, mostly for the ions' polarisation beyond it. The motion and its forces are only those within the cell. By the forces that set off that motion, the phonons' mean energy is 77 meV, and so the Huang–Rhys factor is 16. That makes the band 0.73 eV wide at half its height in the cold, and 0.77 eV at 300 K. The two states' parabolas cross 0.85 eV up, which is the classical barrier to capture without light. Any error in DD-RSH-CAM's gap passes into these energies. Stiff modes rule the phonons' mean energy, so the Huang–Rhys factor is a lower bound. This isn't the light of a transition within Au's own d or f shells, which wasn't calculated. This hybrid's light wasn't checked against measurement.", "The charge −1 is stable by only 0.04 eV, which is within this method's error, so it may not be stable at all.", "This defect has no settled list of stable charges in r²SCAN, HSE06 or DD-RSH-CAM, so the functionals aren't compared on those, or on whether it has donor or acceptor levels. Of the levels that can be compared, (+1/0) differs most: r²SCAN, HSE06 and DD-RSH-CAM put it 21%, 20% and 35% of the way up their gaps, and differ by 15% of the gap. Levels that aren't settled in r²SCAN, HSE06 or DD-RSH-CAM are left out of this comparison, and the functionals may differ more on those. These results aren't independent: each hybrid starts from r²SCAN's structures and spins and tries no other charge, and r²SCAN takes HSE06's band edges.", "Across a series of dopants on Ta's site in this crystal, r²SCAN, HSE06 and DD-RSH-CAM mostly agree on the trend of the levels that all three give as values. Among 12 dopants, 37 pairs of those levels have the same charges and lie at least 5% of the gap apart in some functional, and all three put 31 of these pairs in the same order. That leaves out any level that one of them doesn't settle, on which they may agree less. On whether a dopant can turn positive, negative, both or neither anywhere in the gap, they agree for 11 of the 12 whose stable charges all three give."]}, "run_times": {"this_property": ["Our DFT code, r²SCAN DFPT permittivity and Born charges with their ground state (14 atoms, 60 k-points, further k-points of its own for the field's response): 9 s on 16 vCPUs (Intel Xeon).", "Our DFT code, RPA@r²SCAN dielectric matrix at one q-point with its ground state (14 atoms, 6 k-points, 699 empty bands, 150 eV screening cutoff): 12 s on 16 vCPUs (AMD EPYC).", "Our DFT code, DD-RSH-CAM single point (14 atoms, 36 k-points): 28 s on 16 vCPUs (AMD EPYC).", "Our DFT code, DD-RSH-CAM's screened stand-in single point with band energies (14 atoms, 36 k-points, bands at 7 k-points): 66 s on 16 vCPUs (AMD EPYC).", "Our DFT code, r²SCAN single point (14 atoms, 60 k-points): 4 s on 4 vCPUs (AMD EPYC).", "Our DFT code, HSE06 single point with band energies (14 atoms, 36 k-points, bands at 7 k-points): 61 s on 16 vCPUs (AMD EPYC).", "Our DFT code, r²SCAN single point with band energies (14 atoms, 120 k-points, bands at 4 k-points): 8 s on 4 vCPUs (AMD EPYC).", "Our DFT code, r²SCAN DFPT Γ-point phonons, permittivity and Born charges with their ground state (14 atoms, 60 k-points, further k-points of its own for the field's response): 23 s on 16 vCPUs (AMD EPYC).", "pydefect, finite-size charge corrections, 101 runs: 2 to 4 s each on 4 vCPUs, summing to 4.1 min.", "Its runs, timed or not, include those on the perfect crystal, and the semilocal search for the defect's structures."]}}